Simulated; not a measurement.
{"formula": "Bi3AuO6", "space_group": "P2/m", "property": "band gap under pressure", "method": {"name": "r²SCAN, from cells of slightly less and more volume with the shape and atoms relaxed, at 0 K", "program": "dft", "known_error": "In our tests of r²SCAN on nine mostly stiff crystals without moments, the gap's dE/d ln V was on average 1.0 eV from the measured one and its dE/dP 7 meV per GPa, though a soft crystal's error per GPa can be many times that."}, "notes": ["The slopes leave out spin–orbit coupling, which can change them.", "The remaining notes are on the crystal's structure and ground state.", "In our tests on compounds of Rh, Ir, Pd, Pt or Au with oxygen or a halogen, the gap in r²SCAN was typically 30 to 50% narrower than HSE06's, which may itself be too wide."], "values": {"gap_slope_with_pressure_meV_per_GPa": 22.7, "gap_slope_with_log_volume_eV": -1.85, "least_direct_gap_slope_with_log_volume_eV": -1.85, "hydrostatic_bulk_modulus_GPa": 81.5}, "structure": {"cell": {"a": 3.981, "b": 5.66, "c": 6.98, "beta": 100.2}, "sites": [["Bi", "1a", 0, 0, 0], ["Bi", "2n", 0.3904, 0.5, 0.7389], ["Au", "1c", 0, 0, 0.5], ["O", "2j", 0.5, 0.2674, 0], ["O", "4o", 0.0679, 0.2424, 0.3016]], "relaxed_in": "r²SCAN", "starting_structure": "a calculated one, made by putting other elements into a structure from the Materials Project or the Crystallography Open Database and relaxing it with the learned potential PET-OMat"}, "ground_state": {"method": "r²SCAN", "program": "dft", "energy_above_hull_meV_per_atom": 24, "band_gap_eV": 1.47, "band_gap_with_spin_orbit_eV": 1.46, "magnetic_order": "none"}, "notes_on_the_results": {"notes": ["With 2% less and more volume (steps of 0.02 in ln V), and the shape and atoms relaxed, the pressure changes by +1.70 and −1.56 GPa, which is a bulk modulus of 81.5 GPa. Each 1% of volume changes a by 0.44%, b by 0.11% and c by 0.35%, and the angles too.", "The r²SCAN gap changes by +37 meV when squeezed and by −37 meV when stretched, so dE/d ln V is −1.85 eV and dE/dP is 22.7 meV per GPa.", "The gap stays direct, so the least direct gap has nearly the same slope.", "The remaining notes are on the crystal's structure and ground state.", "The crystal's relaxation began in space group P-1 with 10 atoms in the primitive cell, and ended within 0.03 Å of the higher symmetry of space group P2/m."]}, "run_times": {"this_property": ["r²SCAN relaxation in a fixed cell, 9 runs (10 atoms, 288 k-points): from 14 s (1 step) to 36 s (5 steps) on 16 vCPUs (AMD EPYC), summing to 3.5 min.", "r²SCAN single point with band energies, 3 runs (10 atoms, 60 k-points): from 13 s (bands at 68 k-points) to 14 s (bands at 80 k-points) on 4 vCPUs (AMD EPYC), summing to 40 s.", "Together these used 59 vCPU-minutes."]}}